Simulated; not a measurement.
{"formula": "ZnGeAs2", "space_group": "I-42d", "property": "the elastic constants, and the bulk, shear and Young's moduli", "method": {"name": "small strains, starting from the crystal as relaxed in revTPSS", "program": "VASP 6.6.1", "run_in": "revTPSS", "as_run": ["VASP strained the relaxed crystal, in revTPSS."], "in_general": "The cell is strained slightly along each independent direction, its atoms are relaxed, and the elastic constants are read from the stresses, in the ground state's own method and magnetic order. The moduli are Hill's means for a dense polycrystal at 0 K. They say how a perfect crystal gives at first, and nothing of when it yields or breaks. Our DFT code, VASP or ABINIT gives the forces and stresses, and our own scripts fit the constants to them. Outside our DFT code they also relax the atoms, and they correct VASP's stress for its cutoff."}, "notes": ["VASP strained the relaxed crystal, in revTPSS."], "structure": {"cell": {"a": 5.677, "c": 11.207}, "sites": [["Zn", "4a", 0, 0, 0], ["Ge", "4b", 0, 0, 0.5], ["As", "8d", 0.2503, 0.25, 0.125]], "relaxed_in": "revTPSS", "starting_structure": "a measured one from the Crystallography Open Database"}, "values": {"bulk_modulus_in_GPa": 65, "shear_modulus_in_GPa": 39, "Young's_modulus_in_GPa": 97}, "notes_on_the_results": {"notes": ["Elastic constants in GPa (atoms relaxed under strains of about 1%, x along a and y in the plane of a and b): C₁₁ = 100, C₁₂ = 46.5, C₁₃ = 47.6, C₃₃ = 99.5, C₄₄ = 51.0, C₆₆ = 50.0.", "A polycrystal, by Hill's mean: bulk modulus 64.8 GPa, shear modulus 38.9 GPa, Young's modulus 97.3 GPa, Poisson's ratio 0.25."]}, "run_times": {"this_calculation": ["The learned potential PET-OMat, finite-difference Hessian to precondition DFT's relaxation, 4 runs (8 atoms): 8 to 9 s each on 4 vCPUs (AMD EPYC), summing to 35 s.", "VASP, revTPSS relaxation in a fixed cell for the elastic constants, 4 runs (8 atoms, 12×12×12 k-mesh, 3 steps): 11 to 35 min each on 32 vCPUs, summing to 88 min.", "Together these used 47 vCPU-hours."]}}